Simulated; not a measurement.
{"formula": "ZnCoF6", "space_group": "R-3", "property": "surface energy and band edges", "of": {"face": "(1 0 -1 1)", "termination": "half a plane of Zn, with F at 0.53 Å beneath it as cut"}, "method": {"name": "r²SCAN+U (U = 2.3 eV on Co) on a slab, with HSE06 for the band edges that are marked so", "program": "dft", "known_error": "Magnets with a gap are untested, and on ten faces of other crystals ionisation energies were on average 0.8 eV too low in r²SCAN and 0.4 eV off in HSE06, and up to 1.7 and 1.1 too low. No slab in those tests had a U."}, "notes": ["The slab was started in the crystal's magnetic order, and no other was tried at the face.", "The band edges are the crystal's own, and leave out the face's states in the gap.", "The moments are sizes, for each element's outermost atoms, however deep those lie. Each is within a sphere whose radius is about 0.4 of its atom's shortest bond, so a change in that bond at the face changes the value by that alone.", "The cut leaves half of one plane on each side, and a face that ends in a whole plane can have very different values.", "The cut breaks 13.4 Zn–F (2.01 Å) bonds per nm², for the two new faces together.", "The slab is bare and stoichiometric. A learned potential (PET-OMat) chose its cut and starting positions, from which r²SCAN+U relaxed it, with its middle held. A reconstruction may have been missed.", "The remaining notes are on the crystal's structure and ground state.", "In our tests on five chlorides and bromides, the gap in r²SCAN with a U was up to 1.5 eV too narrow. We have tested no fluoride, whose gap may be several eV too narrow.", "r²SCAN+U can choose the wrong magnetic order, or give one to a crystal that really has none."], "caution": "Some of these results are doubtful; see the notes after them.", "values": {"surface_energy_J_per_m2": 0.61, "ionisation_energy_eV": 10.32, "electron_affinity_eV": 8.3, "ionisation_energy_hse06_eV": 11.63, "electron_affinity_hse06_eV": 8.04, "gap_at_face_eV": 1.28, "filled_surface_states_above_valence_top_eV": 0.74, "tensile_surface_stress_averaged_over_directions_N_per_m": -1.2, "outer_atoms_move_out_from_slab_middle_A": {"Zn": -1.55}, "moment_within_spheres_of_topmost_atoms_μB": {"Co": 0.79}, "their_moment_within_spheres_in_the_crystal_μB": {"Co": 0.93}}, "structure": {"cell": {"a": 4.887, "c": 13.047}, "sites": [["Zn", "3a", 0, 0, 0], ["Co", "3b", 0, 0, 0.5], ["F", "18f", 0.0201, 0.3097, 0.5787]], "relaxed_in": "r²SCAN+U (U = 2.3 eV on Co)", "starting_structure": "a calculated one from the Materials Project", "slab": {"atoms": 80, "thickness_A": 20.1, "surface_cell": {"a": 4.89, "b": 9.14, "gamma": 90.0}}}, "ground_state": {"method": "r²SCAN+U", "program": "dft", "energy_above_hull_meV_per_atom": 0, "magnetic_order": "antiferromagnetic"}, "notes_on_the_results": {"notes": ["Those differ slightly, which adds to the error of any difference between the runs, and can by itself fail a check.", "Relaxing moves Zn atoms by up to 1.6 Å, so the values are of a face that has rearranged, and may no longer end as it was cut.", "In HSE06 the crystal and the slab may have their open shells in different states, so its band edges are less sure.", "In the slab's middle, the orbitals that have a U started from the crystal's own filling. Near its faces they went on from a thinner slab's, which had started from that too. The free atoms were slightly shaken. Some or all of the outer Co ions ended in another filling than the crystal's. The outer ions' other fillings weren't searched, and one may lie lower.", "Another cut of this face, which the learned potential puts about as low or lower, wasn't calculated to the end or failed a check."]}, "run_times": {"this_property": ["The learned potential PET-OMat, first guess at the structure, which DFT may not use (16 atoms): 10 s on 4 vCPUs (AMD EPYC).", "The learned potential PET-OMat, screening and relaxations of candidate slabs, 4 runs: from 88 s (at most 96 atoms, 1 face) to 6.9 min (at most 96 atoms, 11 faces) on 16 vCPUs (AMD EPYC), summing to 14 min.", "r²SCAN+U relaxation in a fixed cell, 9 runs (spin-polarised): from 11 s (16 atoms, 70 k-points, 5 steps) to 12 min (48 atoms, 8 k-points, cell with vacuum, 11 steps) on 16 vCPUs, summing to 29 min.", "r²SCAN+U single point, 3 runs (16 atoms, spin-polarised): from 29 s (70 k-points) to 39 s (90 k-points) on 4 vCPUs (Intel Xeon), summing to 99 s.", "r²SCAN+U single point, 11 runs (spin-polarised): from 14 s (48 atoms, 6 k-points, cell with vacuum) to 5.1 min (96 atoms, 15 k-points, cell with vacuum) on 16 vCPUs, summing to 15 min.", "r²SCAN+U single point with band energies, 3 runs (spin-polarised, cell with vacuum): from 6.1 min (80 atoms, 10 k-points, bands at 22 k-points) to 12 min (96 atoms, 15 k-points, bands at 29 k-points) on 16 vCPUs (Intel Xeon), summing to 25 min.", "r²SCAN+U single point with band energies (16 atoms, 49 k-points, bands at 1 k-point, spin-polarised): 11 s on 4 vCPUs (Intel Xeon).", "HSE06 single point with band energies (16 atoms, 49 k-points, bands at 3 k-points, spin-polarised): 26 s on 16 vCPUs (AMD EPYC).", "HSE06 single point, with its SCF unconverged, 2 runs (6 k-points, spin-polarised, cell with vacuum): 6.7 min (48 atoms) and 8.4 min (64 atoms) on 16 vCPUs.", "HSE06 single point, 2 runs (48 atoms, 6 k-points, spin-polarised, cell with vacuum): 66 to 82 min each on 16 vCPUs (Intel Xeon).", "r²SCAN+U single point, with its SCF unconverged, 2 runs (spin-polarised, cell with vacuum): 15 min (48 atoms, 25 k-points) and 76 min (80 atoms, 15 k-points) on 16 vCPUs (Intel Xeon).", "r²SCAN+U single point, with its SCF unconverged (48 atoms, 144 k-points, spin-polarised, cell with vacuum): 32 min on 32 vCPUs (Intel Xeon).", "r²SCAN+U single point (48 atoms, 25 k-points, spin-polarised, cell with vacuum): 60 min on 16 vCPUs (AMD EPYC).", "r²SCAN+U single point (48 atoms, 144 k-points, spin-polarised, cell with vacuum): 3.5 h on 32 vCPUs (Intel Xeon).", "HSE06 single point, unfinished (64 atoms, 6 k-points, spin-polarised, cell with vacuum): 6.7 h on 16 vCPUs (Intel Xeon).", "r²SCAN+U single point, unfinished (80 atoms, 15 k-points, spin-polarised, cell with vacuum): 5.0 h on 32 vCPUs (Intel Xeon).", "Together these used 503 vCPU-hours.", "These runs were for 5 cuts of its faces together."]}}